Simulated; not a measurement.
{"series": "Loss of an alkene from OiPr in Zr(OiPr)3Z, in the gas", "what_changes": "the ligand Z, which stays", "about": "These values are gathered from the members' own records, and the series may have further members that aren't given here. A pair of members is compared in the methods that have both. The methods disagree on it if two put it in opposite orders, each by more than any stated margin, and it's otherwise too close to tell if one is within that margin. Signs are counted likewise. A percentage is null where the mean size is within the margin. Agreement between methods doesn't show that they're right.", "quantities": [{"quantity": "the reaction's enthalpy at 298 K, in kJ/mol", "methods_and_checks": ["Single points, in Gaussian bases, on PBE0-D3(BJ) structures, with shared vibrational and spin–orbit terms. CCSD(T) is in a triple-zeta basis, with MP2's correction to quadruple zeta. A member may never have been made. The check that follows covers only the members that are marked as within it. On 16 measured enthalpies of reductive elimination (of H2, CH4, SiH4 or a halogen, mostly from groups 13 and 14), ωB97M-V is off by a mean of 11 kJ/mol (3.7%), and passes the marks that were set beforehand."], "members": [{"member": "ZrCp(OiPr)3 (Z = Cp)", "ωB97M-V": 71.0, "PBE0-D3(BJ)": 81.2, "r²SCAN-D4": 74.6, "ωB97M(2)": 74.9}, {"member": "Zr(MeCp)(OiPr)3 (Z = MeCp, methylcyclopentadienyl)", "ωB97M-V": 71.6, "PBE0-D3(BJ)": 81.8, "r²SCAN-D4": 75.7, "ωB97M(2)": 75.6}, {"member": "Zr(OiPr)4 (Z = OiPr, isopropoxo)", "note": "In PBE0-D3(BJ), Zr(OH)(OiPr)3 keeps 2 stray imaginary modes, of up to 65i cm⁻¹, which pushing the atoms that way didn't remove.", "ωB97M-V": 67.3, "PBE0-D3(BJ)": 78.2, "r²SCAN-D4": 73.4, "ωB97M(2)": 71.8}], "agreement": {"margin": 4.0, "all methods": {"on_each_member's_sign": {"agree": 3, "disagree": 0}, "on_each_pair's_order": {"agree": 0, "disagree": 0, "too_close_to_tell": 3}}, "PBE0-D3(BJ) against ωB97M-V": {"on_each_member's_sign": {"agree": 3, "disagree": 0}, "on_each_pair's_order": {"agree": 0, "disagree": 0, "too_close_to_tell": 3}, "mean_difference": 10.4, "mean_absolute_difference_as_percent_of_the_mean_size": 14.9, "mean_absolute_difference_in_changes_between_members_as_percent_of_their_mean_size": null}, "r²SCAN-D4 against ωB97M-V": {"on_each_member's_sign": {"agree": 3, "disagree": 0}, "on_each_pair's_order": {"agree": 0, "disagree": 0, "too_close_to_tell": 3}, "mean_difference": 4.6, "mean_absolute_difference_as_percent_of_the_mean_size": 6.6, "mean_absolute_difference_in_changes_between_members_as_percent_of_their_mean_size": null}, "ωB97M(2) against ωB97M-V": {"on_each_member's_sign": {"agree": 3, "disagree": 0}, "on_each_pair's_order": {"agree": 0, "disagree": 0, "too_close_to_tell": 3}, "mean_difference": 4.13, "mean_absolute_difference_as_percent_of_the_mean_size": 5.9, "mean_absolute_difference_in_changes_between_members_as_percent_of_their_mean_size": null}}}, {"quantity": "the saddle point's enthalpy over the separate reactants at 298 K, in kJ/mol", "methods_and_checks": ["Single points, in Gaussian bases, on PBE0-D3(BJ) structures, with shared vibrational and spin–orbit terms. CCSD(T) is in a triple-zeta basis, with MP2's correction to quadruple zeta. A member may never have been made. The check that follows covers only the members that are marked as within it. A check on 9 measured activation energies (of β-hydride elimination from alkyls of B, Al and Ga, and of the decay of SiH4, Si2H6 and GeH4) missed its marks, as only 5 gave a saddle in PBE0. With ωB97M-V added for such saddles, 9 of the same cases give one, and ωB97M-V is off by a mean of 10 kJ/mol (6.3%), and most on Si2H6, whose saddle lies under its products. Its changes between like molecules are 83% off, and too few are clear for a verdict."], "members": [{"member": "ZrCp(OiPr)3 (Z = Cp)", "ωB97M-V": 264.9, "PBE0-D3(BJ)": 259.3, "r²SCAN-D4": 241.6, "ωB97M(2)": 263.4}, {"member": "Zr(MeCp)(OiPr)3 (Z = MeCp, methylcyclopentadienyl)", "ωB97M-V": 264.2, "PBE0-D3(BJ)": 258.2, "r²SCAN-D4": 240.4, "ωB97M(2)": 262.4}, {"member": "Zr(OiPr)4 (Z = OiPr, isopropoxo)", "note": "In PBE0-D3(BJ), Zr(OH)(OiPr)3 keeps 2 stray imaginary modes, of up to 65i cm⁻¹, which pushing the atoms that way didn't remove.", "ωB97M-V": 268.8, "PBE0-D3(BJ)": 262.8, "r²SCAN-D4": 245.0, "ωB97M(2)": 268.2}], "agreement": {"margin": 4.0, "all methods": {"on_each_member's_sign": {"agree": 3, "disagree": 0}, "on_each_pair's_order": {"agree": 1, "disagree": 0, "too_close_to_tell": 2}}, "PBE0-D3(BJ) against ωB97M-V": {"on_each_member's_sign": {"agree": 3, "disagree": 0}, "on_each_pair's_order": {"agree": 1, "disagree": 0, "too_close_to_tell": 2}, "mean_difference": -5.87, "mean_absolute_difference_as_percent_of_the_mean_size": 2.2, "mean_absolute_difference_in_changes_between_members_as_percent_of_their_mean_size": null}, "r²SCAN-D4 against ωB97M-V": {"on_each_member's_sign": {"agree": 3, "disagree": 0}, "on_each_pair's_order": {"agree": 1, "disagree": 0, "too_close_to_tell": 2}, "mean_difference": -23.6, "mean_absolute_difference_as_percent_of_the_mean_size": 8.9, "mean_absolute_difference_in_changes_between_members_as_percent_of_their_mean_size": null}, "ωB97M(2) against ωB97M-V": {"on_each_member's_sign": {"agree": 3, "disagree": 0}, "on_each_pair's_order": {"agree": 1, "disagree": 0, "too_close_to_tell": 2}, "mean_difference": -1.3, "mean_absolute_difference_as_percent_of_the_mean_size": 0.5, "mean_absolute_difference_in_changes_between_members_as_percent_of_their_mean_size": null}}}]}